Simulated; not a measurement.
{"formula": "AlN", "space_group": "P6_3mc", "property": "dielectric response", "method": {"name": "r²SCAN perturbation theory, at 0 K", "program": "dft", "known_error": "In our tests against measurements, in r²SCAN, electronic permittivities of main-group and closed-shell compounds were typically 4% too high (65 crystals), and static ones under 20 were 4% off (85, mostly measured at room temperature)."}, "notes": ["The indices and the reflectance, at normal incidence, hold well below the gap and above the vibrations, and the polarisability is by Clausius and Mossotti's relation. A single permittivity is a mean over directions, and the single index and the reflectance follow from the mean electronic permittivity. The principal indices are listed lowest first, and the birefringence is their spread.", "Tensors have x along a and y in the plane of a and b, and a Born tensor is that of the atom at its site's listed position, with a row for each direction of the field.", "The listed frequencies are harmonic, at Γ and transverse, with each degenerate set given once. Stability away from Γ wasn't calculated.", "The static permittivity is for a cell that keeps its shape, so it leaves out any part from a piezoelectric strain.", "The remaining notes are on the crystal's structure and ground state.", "The gap in r²SCAN is typically 20 to 30% too narrow, by our tests."], "caution": "The crystal's structure or ground state is in some doubt; see the notes after the results.", "structure": {"cell": {"a": 3.107, "c": 4.978}, "sites": [["Al", "2b", "1/3", "2/3", 0], ["N", "2b", "1/3", "2/3", 0.3816]], "relaxed_in": "r²SCAN", "starting_structure": "a measured one from the Crystallography Open Database"}, "values": {"static_permittivity": 8.18, "electronic_permittivity": 4.2, "ionic_permittivity": 3.98, "refractive_index": 2.05, "principal_refractive_indices": [2.034, 2.034, 2.08], "birefringence": 0.047, "reflectance_below_the_gap": 0.118, "electronic_polarisability_Å3_per_formula_unit": 2.56, "static_permittivity_tensor": [[7.71, 0, 0], [0, 7.71, 0], [0, 0, 9.11]], "electronic_permittivity_tensor": [[4.14, 0, 0], [0, 4.14, 0], [0, 0, 4.33]], "born_charges_e": [{"site": "Al", "mean": 2.58, "tensor": [[2.53, 0, 0], [0, 2.53, 0], [0, 0, 2.68]]}, {"site": "N", "mean": -2.58, "tensor": [[-2.53, 0, 0], [0, -2.53, 0], [0, 0, -2.68]]}], "infrared_active_frequencies_cm-1": [621, 677], "permittivity_that_each_adds": [1.59, 2.38], "other_optical_frequencies_cm-1": [250, 559, 664, 740], "highest_polar_longitudinal_frequency_cm-1": 924}, "measured": ["The measured static permittivity is 9.32, along c (quoted by Wang et al., arXiv:2506.09240, 2025).", "The measured static permittivity is 7.76, in the basal plane (quoted by Wang et al., arXiv:2506.09240, 2025).", "The measured electronic permittivity is 4.35, along c (quoted by Wang et al., arXiv:2506.09240, 2025).", "The measured electronic permittivity is 4.16, in the basal plane (quoted by Wang et al., arXiv:2506.09240, 2025).", "A static permittivity can change greatly with temperature where a phonon is soft.", "Measured: electronic permittivity 4.6.", "Measured on AlN (F-43m): highest zone-centre phonon 646 cm⁻¹ (film, infrared spectroscopic ellipsometry).", "Measured: refractive index 2.2.", "Measured: refractive index 2.11 (at 1550 nm, 300 K).", "Measured: static permittivity 8.8 (wurtzite).", "Measured: static permittivity 9.14 (wurtzite, average).", "Measured: static permittivity 8.5 (wurtzite, 300 K).", "Measured: zone-centre LO phonon 890 cm⁻¹ (hexagonal, single crystal, A1, infrared spectroscopy).", "Measured: zone-centre LO phonon 112.8 meV (wurtzite).", "Measured: zone-centre LO phonon 912 cm⁻¹ (hexagonal, single crystal, E1, infrared spectroscopy)."], "ground_state": {"method": "r²SCAN", "program": "dft", "energy_above_hull_meV_per_atom": 0, "magnetic_order": "none"}, "notes_on_the_results": {"notes": ["Of the 3.98 that the ions add to the mean permittivity, 2.38 comes from the vibration at 677 cm⁻¹ (kinetic energy 66% N and 34% Al) and 1.59 from that at 621 cm⁻¹ (66% N and 34% Al). The polar vibrations' mean frequency, weighted by what each adds and taken over inverse squares, is 653 cm⁻¹.", "The lowest optical vibration's kinetic energy is 71% Al and 29% N, and the highest one's 100% N.", "The remaining notes are on the crystal's structure and ground state.", "Only estimates put some other structures of this formula higher, so one may still be lower. They rest partly on a stored DFT result in the DFT code's r²SCAN, and partly on structures that a learned potential relaxed, and DFT didn't."]}, "run_times": {"this_property": ["r²SCAN DFPT Γ-point phonons, permittivity and Born charges with their ground state (4 atoms, 320 k-points, 384-point k-mesh for the field's response in a reduced basis): 82 s on 4 vCPUs (Intel Xeon)."]}}